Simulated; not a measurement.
{"formula": "Y8BSe3S4", "space_group": "R-3m", "property": "optical response and colour of a metal", "method": {"name": "r²SCAN", "program": "dft", "known_error": "In our tests on 21 metals, its reflectance near 633 nm missed the measured one by 4 percentage points in the median, but by 19 to 28 in copper, TiN and AuAl₂, and in an earlier test by 38 in VN."}, "notes": ["The spectrum is that of independent particles, without local fields or spin–orbit coupling. The free electrons' damping isn't calculated, but taken as 0.1 eV. The transitions between bands are smeared by 0.1 eV, and their lifetimes, which would smooth peaks and dips, are left out.", "A reflectance is a flat surface's at normal incidence, and the colour is that of its mirror reflection in daylight. They and ε are means over polarisations. The film is free-standing and has that mean ε, and the sunlight is AM1.5G. The sphere is far smaller than the wavelength, and a value for a range is a mean over photon energy. The dip is the lowest clear local minimum from 390 to 750 nm, and its place is only rough.", "The lowest plasmon is taken as the first energy at which ε₁ rises through zero with an ε₂ under 2, or under 5 if that zero is sharp. The strongest peak of energy loss can lie far higher. Over 8 eV ε₁ often grazes zero, so the plasmon can be many eV wide, and another zero could have counted. Its energy hasn't been tested against measurement."], "values": {"unscreened_plasma_energy_of_free_electrons_eV": 3.03, "least_unscreened_plasma_energy_over_polarisations_eV": 2.92, "polarisation_of_plasmon_and_onset": "none, as they are those of the mean ε", "lowest_plasmon_eV": 17.26, "interband_onset_eV": null, "reflectance_percent": {"450 nm": 16, "550 nm": 32, "633 nm": 45, "650 nm": 47}, "permittivity_at_633_nm": {"ε1": -2.4, "ε2": 5.3}, "dip_in_reflectance": {"wavelength_nm": 400, "reflectance_percent": 14}, "interband_ε2": {"0.5 eV": 48, "0.75 eV": 21, "1 eV": 14, "1.25 eV": 8.5, "1.5 eV": 7.0, "2 eV": 4.9, "3 eV": 2.7, "5 eV": 5.5}, "plasmonic_quality_−ε1/ε2_at_633_nm": 0.46, "colour_CIELAB": {"L*": 64, "a*": 5, "b*": 26, "C*": 27}, "sunlight_absorbed_by_an_opaque_piece_percent": 51, "daylight_through_a_10_nm_film_percent": 64, "width_of_hyperbolic_range_eV": 0.0, "absorption_of_a_small_sphere_in_water_um2_per_um3": {"400 to 700 nm": 31, "700 to 1350 nm": 14}, "mean_interband_ε2_from_800_to_2500_nm": 16}, "structure": {"cell": {"a": 7.976, "c": 19.314}, "sites": [["Y", "6c", 0, 0, 0.2436], ["Y", "18h", 0.152, 0.848, 0.0805], ["B", "3a", 0, 0, 0], ["Se", "9e", 0.5, 0, 0], ["S", "3b", 0, 0, 0.5], ["S", "9d", 0.5, 0, 0.5]], "relaxed_in": "r²SCAN", "starting_structure": "a calculated one from the Alexandria database"}, "ground_state": {"method": "r²SCAN", "program": "dft", "energy_above_hull_meV_per_atom": 22, "magnetic_order": "none"}, "notes_on_the_results": {"notes": ["The free electrons' plasma energy is 3.03 eV (2.9 across c and 3.2 along c). The mean ε₁ first rises through zero at 2.37 eV, but with an ε₂ of 3.8 that is too damped to count as a plasmon. With such a loss a zero counts only if its width is under a fifth of its energy, and this one's width is 1.46 eV. The lowest zero that is sharp, or has little loss, is the plasmon at 17.26 eV.", "Up to 8 eV, the mean ε₂ of the transitions between bands has a local peak of 8.5 at 5.5 eV. It is already over 1 at 0.3 eV, the lowest energy that is looked at, so no onset is given. A clear window, in which it stays under 1 just above the plasmon, is looked for only where the plasmon lies under 5 eV.", "At 633 nm, depending on the polarisation, it reflects 43% across c and 49% along c, a contrast of 6 points.", "Between 0.5 and 5 eV, a small sphere of it in water absorbs with its most prominent peak at 2.05 eV, where its cross-section for each volume is 40 μm² per μm³ and ε is −2.3 + 4.4i for the polarisation that absorbs most. The sphere's plasmon needs ε₁ near −3.5 and a small ε₂."]}, "run_times": {"this_property": ["r²SCAN single point with independent-particle optics (16 atoms, 6×6×6 k-mesh, 223 bands, k·p interpolation between the k-points): 2.6 min on 4 vCPUs (AMD EPYC)."]}}